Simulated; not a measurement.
{"material": "amorphous SiO₂/largely crystalline HfO₂ with an oxide layer of 75% Gd and 25% Ca", "family": "dipole layers between amorphous silica and largely crystalline hafnia", "design": {"dopant": "Gd", "codopant": "Ca", "share": 25}, "added_cations_1e14_per_cm2": {"Ca": 1.81, "Gd": 5.44}, "method": "Learned potentials made this structure. NEP89 quenched the two films, and PET-MAD relaxed them, and then, with every mass set to 25 u, melted the middle of the stack at 5000 K, held it at 3200 K for 4.5 ps, cooled it to 1400 K in 9 ps and then to 100 K, and relaxed it. r²SCAN in VASP at 420 eV (PAW, Γ point, dipole correction) then relaxed it for up to 12 steps, towards 0.12 eV/Å. Atoms tagged 0 stayed where the potentials put them, and those tagged 2 moved as one body. A threshold shift is the vacuum step of a blank, which is the same stack with a layer of HfO₂, less this stack's. The learned potential is poor for open 4f shells, so it melted Y in place of Gd, and only the DFT relaxation tells the two apart. There Gd is trivalent, with its 4f electrons held in the core, so their levels are left out of the gap. Our DFT code has no PAW file of Eu, Gd or Yb with 4f in the core, so VASP calculated these cells. The undoped ones are our DFT code's.", "check_against_measurements": "This method missed its check: for six elements, differences between mean shifts were 0.32 V off, where 0.25 was allowed and predicting no change gives 0.44. That supports a large change's direction, and not its size. The other quantities are unchecked. No measured shift was compared for Ca. Measured with Gd alone, in other stacks: about −0.35 V from a cap of unknown dose, though +0.11 V without the gate's silicon overlayer (Caraveo-Frescas et al., Applied Physics Letters, 2012).", "limits": "There is no silicon channel, gate metal or fixed charge, and the layer was put at the interface by hand. The potentials have no explicit long-range electrostatics. PET-MAD's energies favour large dipoles more than r²SCAN's do, so it probably exaggerates differences between layers. The slab's free faces can set its gap. The melt's height is fixed by an assumed volume for each oxide, which the added thickness mostly repeats.", "note": "This is one small glass. Its step scatters from glass to glass by 0.6 to 1.2 V, depending on the layer, so only the mean of many is a prediction. A state's shares are of its weight inside VASP's PAW spheres, and another division would give other shares.", "zero_of_the_shifts": "The blank only adds HfO₂ to HfO₂, which should shift nothing, yet its vacuum step lies 0.26 ± 0.05 V from that of the stack with no layer, for an unknown cause. So the zero of these shifts is unsure by about that much, and those from the blank were mostly more negative than the measured ones.", "threshold_shift_of_all_cells_V": {"mean": -0.67, "standard_error": 0.079, "cells": 127, "mean_from_the_stack_with_no_layer": -0.409}, "r2SCAN": {"vacuum_step_hafnia_less_silica_eV": -1.517, "slab_gap_eV": 3.669, "highest_filled_state_shares": {"Si": 0.02, "O": 0.95, "Hf": 0.01, "Ca": 0.0, "Gd": 0.02}, "lowest_empty_state_shares": {"Si": 0.0, "O": 0.15, "Hf": 0.85, "Ca": 0.0, "Gd": 0.0}, "threshold_shift_V": 0.357, "largest_force_left_eV_per_angstrom": 0.095, "dopants": {"Ca": {"effective_coordination_number": 5.2, "oxygen_bond_angstrom": 2.323, "share_of_its_oxygens_on_Si": 0.4, "share_of_its_oxygens_on_Hf": 0.6}, "Gd": {"effective_coordination_number": 5.97, "oxygen_bond_angstrom": 2.305, "share_of_its_oxygens_on_Si": 0.32, "share_of_its_oxygens_on_Hf": 0.64}}, "Si_O_Si_bridges": 44, "oxygens_on_one_Si": 8, "O_O_bonds": 0}, "structure_from_the_learned_potentials": {"cell_angstrom": [10.5, 10.5, 29.0], "elements": "Si Si O O Si O Si O Si Si O O O O O O Si O O Si O O Si O O O O O Si O O O O Si O O Si Si O O Si O Si Si O O Si Si O O O O O O Si O O O O O O O Si O O Si O Si Si O O Si O O O O O O Hf O Hf O O O Hf O O O O O O O Hf O O Hf O O O Hf O Hf Hf Hf Hf O Hf O Hf Hf O Hf O O O O O Hf O O Hf Hf O O Hf Hf O O O O O O O O O Hf Hf O O O Hf O Hf Hf O O O Ca Gd O O O Gd Gd O Gd O O Gd Gd O Ca O", "tags": "0101000011100001110111100100111111100110000111000101011000111001111011102221111221112111112212221111212212212112212121122121211112111222112111121111111111111111111", "positions_angstrom": [[4.026, 0.804, 6.04], [8.45, 2.982, 11.749], [7.85, 9.579, 5.194], [6.368, 7.253, 10.09], [6.425, 9.243, 5.952], [7.815, 1.216, 8.408], [9.622, 6.257, 5.869], [5.628, 2.714, 8.687], [3.566, 8.428, 11.751], [2.663, 2.482, 10.857], [5.01, 2.839, 18.762], [0.784, 2.546, 5.349], [5.471, 4.987, 5.4], [0.204, 5.222, 5.169], [9.85, 6.064, 7.488], [4.88, 7.592, 12.384], [6.83, 1.963, 9.471], [1.471, 2.608, 15.301], [6.724, 6.075, 7.461], [5.661, 6.52, 8.779], [9.366, 7.001, 10.842], [3.302, 3.604, 9.863], [10.17, 5.607, 11.252], [9.876, 7.841, 5.522], [8.093, 5.905, 5.36], [4.236, 9.744, 11.112], [2.8, 4.302, 5.288], [1.184, 4.244, 7.362], [6.377, 7.148, 11.731], [6.214, 0.869, 10.493], [2.169, 9.299, 8.762], [2.015, 1.432, 9.706], [7.418, 2.962, 12.985], [4.58, 3.912, 8.972], [4.245, 7.33, 8.435], [3.598, 0.368, 7.574], [8.024, 10.09, 8.318], [2.671, 7.744, 9.001], [2.691, 8.765, 13.081], [4.524, 2.376, 5.884], [1.084, 0.961, 5.652], [5.212, 10.276, 5.568], [9.383, 9.387, 5.764], [8.762, 8.51, 11.039], [9.173, 4.457, 11.989], [1.043, 0.397, 13.0], [1.238, 4.073, 5.75], [2.177, 0.593, 8.362], [4.113, 4.438, 7.541], [5.658, 0.357, 13.05], [6.049, 7.687, 5.553], [1.628, 6.533, 8.597], [2.629, 0.649, 5.172], [8.301, 9.317, 9.712], [5.038, 0.582, 11.585], [6.734, 9.429, 7.554], [9.28, 9.691, 7.369], [1.032, 0.646, 7.24], [7.748, 3.007, 10.298], [10.486, 4.82, 9.831], [2.825, 7.576, 10.64], [10.432, 10.447, 5.071], [4.257, 4.004, 5.984], [7.486, 8.312, 12.079], [5.367, 5.148, 9.608], [1.858, 9.888, 13.983], [9.462, 1.698, 11.873], [0.467, 5.274, 8.382], [9.95, 0.349, 12.661], [6.674, 5.858, 12.661], [3.956, 1.766, 11.544], [6.55, 6.152, 5.867], [5.468, 9.813, 23.117], [7.934, 8.394, 21.775], [2.919, 9.936, 23.23], [2.3, 10.061, 19.552], [7.319, 4.805, 18.183], [0.268, 1.178, 21.248], [3.392, 1.955, 15.465], [10.442, 9.964, 23.273], [9.77, 1.39, 22.921], [1.764, 5.724, 17.01], [0.198, 8.152, 21.202], [3.031, 6.48, 19.464], [9.537, 4.727, 22.788], [0.783, 5.863, 12.334], [3.785, 3.482, 14.223], [7.926, 6.606, 20.022], [4.597, 5.088, 17.49], [0.165, 4.849, 21.102], [3.03, 6.594, 23.158], [7.958, 4.542, 21.604], [3.614, 1.29, 19.214], [0.534, 3.053, 23.067], [8.403, 6.42, 23.248], [6.69, 9.998, 21.547], [10.172, 9.838, 19.142], [6.946, 9.784, 15.486], [5.279, 5.045, 21.007], [10.401, 6.063, 16.863], [5.498, 1.338, 21.312], [3.835, 8.428, 19.281], [4.173, 8.276, 22.669], [1.863, 3.049, 21.541], [10.237, 2.87, 16.279], [2.686, 8.303, 21.255], [1.575, 10.0, 21.624], [0.877, 9.344, 15.133], [4.225, 1.09, 22.921], [9.01, 1.067, 19.087], [9.927, 4.202, 17.725], [9.595, 8.069, 22.825], [0.343, 6.479, 23.13], [5.294, 8.305, 20.962], [2.764, 4.841, 21.314], [5.419, 1.94, 15.941], [5.751, 1.78, 23.929], [3.958, 4.663, 19.399], [7.694, 10.052, 19.687], [8.621, 2.999, 23.63], [6.899, 6.368, 21.731], [8.936, 4.764, 19.509], [8.009, 0.91, 22.2], [7.493, 1.612, 17.851], [4.293, 4.977, 22.823], [3.461, 6.636, 16.657], [8.476, 6.596, 15.647], [10.101, 6.374, 18.891], [2.93, 8.462, 17.37], [3.449, 3.054, 22.992], [7.763, 8.112, 17.598], [3.072, 6.082, 14.727], [10.364, 4.749, 15.125], [5.522, 6.806, 23.105], [2.703, 1.185, 21.4], [1.656, 6.504, 21.56], [6.362, 3.163, 17.278], [4.828, 10.233, 19.108], [5.981, 4.332, 23.609], [2.576, 3.131, 19.586], [6.61, 6.458, 17.01], [5.238, 7.527, 18.117], [9.1, 8.158, 19.076], [6.81, 2.847, 22.69], [8.446, 2.812, 15.482], [9.048, 0.153, 13.992], [1.735, 3.125, 11.948], [5.061, 9.088, 14.41], [8.916, 8.806, 15.456], [5.332, 7.08, 15.532], [3.159, 0.152, 14.655], [9.812, 9.484, 11.778], [4.995, 5.296, 14.114], [8.292, 4.778, 14.264], [6.49, 4.674, 15.644], [1.713, 4.436, 13.747], [2.903, 1.225, 17.371], [9.0, 2.805, 19.973], [1.226, 9.908, 17.482], [7.132, 1.266, 14.457], [10.237, 1.214, 17.414], [6.444, 9.974, 17.706], [10.266, 8.153, 17.153]]}, "structure_after_r2SCAN": {"cell_angstrom": [10.5, 10.5, 29.0], "elements": "Si Si O O Si O Si O Si Si O O O O O O Si O O Si O O Si O O O O O Si O O O O Si O O Si Si O O Si O Si Si O O Si Si O O O O O O Si O O O O O O O Si O O Si O Si Si O O Si O O O O O O Hf O Hf O O O Hf O O O O O O O Hf O O Hf O O O Hf O Hf Hf Hf Hf O Hf O Hf Hf O Hf O O O O O Hf O O Hf Hf O O Hf Hf O O O O O O O O O Hf Hf O O O Hf O Hf Hf O O O Ca Gd O O O Gd Gd O Gd O O Gd Gd O Ca O", "tags": "0101000011100001110111100100111111100110000111000101011000111001111011102221111221112111112212221111212212212112212121122121211112111222112111121111111111111111111", "positions_angstrom": [[4.026, 0.804, 6.04], [8.5, 3.04, 11.609], [7.85, 9.579, 5.194], [6.389, 7.326, 10.01], [6.425, 9.243, 5.952], [7.815, 1.216, 8.408], [9.622, 6.257, 5.869], [5.628, 2.714, 8.687], [3.648, 8.47, 11.636], [2.637, 2.509, 10.825], [5.008, 2.982, 18.571], [0.784, 2.546, 5.349], [5.471, 4.987, 5.4], [0.204, 5.222, 5.169], [9.85, 6.064, 7.488], [4.95, 7.647, 12.305], [6.866, 2.017, 9.441], [1.494, 2.669, 15.19], [6.724, 6.075, 7.461], [5.665, 6.547, 8.742], [9.374, 7.032, 10.747], [3.336, 3.631, 9.878], [10.191, 5.665, 11.197], [9.876, 7.841, 5.522], [8.093, 5.905, 5.36], [4.328, 9.757, 10.946], [2.8, 4.302, 5.288], [1.184, 4.244, 7.362], [6.439, 7.216, 11.64], [6.273, 0.981, 10.529], [2.168, 9.31, 8.759], [1.995, 1.472, 9.672], [7.44, 2.993, 12.813], [4.6, 3.933, 8.97], [4.248, 7.336, 8.363], [3.598, 0.368, 7.574], [8.024, 10.09, 8.318], [2.682, 7.746, 8.95], [2.761, 8.863, 12.935], [4.524, 2.376, 5.884], [1.084, 0.961, 5.652], [5.212, 10.276, 5.568], [9.383, 9.387, 5.764], [8.817, 8.545, 10.994], [9.229, 4.494, 11.923], [1.107, 0.497, 12.807], [1.238, 4.073, 5.75], [2.177, 0.593, 8.362], [4.113, 4.438, 7.541], [5.606, 0.376, 12.991], [6.049, 7.687, 5.553], [1.625, 6.541, 8.577], [2.629, 0.649, 5.172], [8.294, 9.356, 9.711], [5.037, 0.614, 11.514], [6.734, 9.429, 7.554], [9.28, 9.691, 7.369], [1.032, 0.646, 7.24], [7.807, 3.119, 10.156], [10.515, 4.82, 9.825], [2.903, 7.562, 10.578], [10.432, 10.447, 5.071], [4.257, 4.004, 5.984], [7.555, 8.354, 12.047], [5.378, 5.185, 9.596], [1.885, 9.968, 13.8], [9.504, 1.746, 11.668], [0.467, 5.274, 8.382], [10.006, 0.435, 12.505], [6.764, 5.898, 12.504], [3.894, 1.739, 11.514], [6.55, 6.152, 5.867], [5.445, 9.952, 22.84], [7.91, 8.533, 21.498], [2.895, 10.076, 22.954], [2.32, 10.192, 19.31], [7.334, 4.892, 17.987], [0.254, 1.308, 20.98], [3.413, 2.031, 15.307], [10.418, 10.104, 22.996], [9.746, 1.529, 22.644], [1.798, 5.842, 16.794], [0.175, 8.279, 20.935], [3.046, 6.624, 19.196], [9.513, 4.867, 22.511], [0.778, 5.999, 12.279], [3.806, 3.568, 14.109], [7.912, 6.741, 19.762], [4.613, 5.218, 17.297], [0.154, 4.987, 20.85], [3.006, 6.733, 22.881], [7.934, 4.681, 21.327], [3.647, 1.422, 19.031], [0.51, 3.192, 22.79], [8.379, 6.559, 22.971], [6.666, 10.137, 21.27], [10.192, 9.964, 18.934], [6.969, 9.828, 15.3], [5.262, 5.176, 20.747], [10.432, 6.176, 16.704], [5.474, 1.477, 21.035], [3.851, 8.565, 19.039], [4.149, 8.415, 22.392], [1.839, 3.188, 21.264], [10.263, 3.001, 16.127], [2.662, 8.442, 20.978], [1.551, 10.139, 21.347], [0.868, 9.391, 14.897], [4.201, 1.229, 22.644], [9.032, 1.195, 18.909], [9.969, 4.327, 17.572], [9.572, 8.208, 22.548], [0.319, 6.619, 22.852], [5.281, 8.431, 20.711], [2.74, 4.98, 21.037], [5.431, 1.999, 15.81], [5.727, 1.919, 23.652], [3.942, 4.783, 19.159], [7.711, 10.169, 19.458], [8.597, 3.139, 23.352], [6.875, 6.507, 21.454], [8.935, 4.885, 19.293], [7.985, 1.049, 21.923], [7.517, 1.734, 17.672], [4.269, 5.116, 22.546], [3.501, 6.752, 16.473], [8.499, 6.645, 15.532], [10.107, 6.502, 18.705], [3.015, 8.618, 17.113], [3.426, 3.193, 22.715], [7.783, 8.233, 17.393], [3.117, 6.228, 14.549], [10.391, 4.842, 15.009], [5.498, 6.945, 22.828], [2.679, 1.324, 21.123], [1.633, 6.643, 21.283], [6.372, 3.268, 17.098], [4.853, 10.365, 18.929], [5.958, 4.472, 23.332], [2.57, 3.249, 19.34], [6.648, 6.563, 16.858], [5.272, 7.65, 17.931], [9.121, 8.29, 18.859], [6.787, 2.986, 22.413], [8.478, 2.914, 15.343], [9.106, 0.286, 13.839], [1.698, 3.19, 11.884], [5.019, 9.145, 14.338], [8.941, 8.855, 15.227], [5.388, 7.14, 15.38], [3.138, 0.228, 14.545], [9.887, 9.516, 11.699], [5.027, 5.378, 13.918], [8.311, 4.847, 14.13], [6.488, 4.731, 15.495], [1.735, 4.542, 13.673], [2.959, 1.348, 17.194], [9.001, 2.936, 19.792], [1.246, 10.058, 17.242], [7.142, 1.338, 14.32], [10.262, 1.383, 17.283], [6.46, 10.096, 17.498], [10.292, 8.252, 16.967]]}, "run_times": ["melt and quench of 2 cells with the learned potential PET-MAD, 64 runs (163 atoms): 2,271 to 5,568 s each on 4 vCPUs (AMD EPYC, Intel Xeon).", "r²SCAN relaxation in VASP, 127 runs (163 atoms): 936 to 10,244 s each on 16 vCPUs (AMD EPYC, Intel Xeon).", "HSE06 single point in VASP, 4 runs (163 atoms): 1,462 to 2,427 s each on 16 vCPUs (AMD EPYC, Intel Xeon)."]}